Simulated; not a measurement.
{"material": "amorphous Hf₀.₇Ta₀.₃O₂.₁₅ on SiGe₃", "family": "amorphous insulators on silicon, germanium and other cubic channels", "design": {"channel": "SiGe3", "host": "Hf", "guest": "Ta", "share": 0.3, "nitrogen": 0}, "what": "one periodic stack of amorphous Hf₀.₇Ta₀.₃O₂.₁₅ and SiGe₃(001), with two interfaces", "formula": "Hf28Ta12Ge64O102Si24", "method": "A stack is periodic, with two abrupt interfaces on SiGe₃(001), and has no native oxide, interlayer, hydrogen or fixed charge. The insulator has just enough extra anions to take the electrons of the faces' cut bonds. The channel is an unstrained, ordered cell of eight atoms, and not a random alloy. The insulator was melted and quenched between the faces by the learned potential PET-MAD, with every mass set to 25 u, under restraints that keep the channel whole, its back bonds free of anions, the anions apart and the film unpolarised. Then r²SCAN relaxed it for up to about eight steps at one k-point, with the channel's inner planes held, and lined up the two sides by the potentials at their atoms. The insulator's edges are medians over 6 cells of the glass alone, which PET-MAD quenched and r²SCAN relaxed. They are from PBE0 with 1/ε∞ of exact exchange, in one snapshot of PET-MAD's zero-point and 300 K vibrations. The channel's edges are HSE06's at r²SCAN's lattice, with the valence edge raised as spin–orbit coupling raises r²SCAN's. The code is our DFT code, but for the channel's lattice and spin–orbit shift and the glass's ε∞, which are VASP's.", "check_against_measurements": {"summary": "This method failed its check, against internal photoemission from one group on 12 channels and photoemission from seven groups on silicon. Between channels, a change in the insulator's conduction edge over the channel's valence edge was 0.68 eV off (root mean square), where 0.5 was allowed and predicting no change gives 0.70. A change of insulator was 0.69 eV off for electrons, against 0.64, and 0.87 for holes, against 0.92. Without silica, both were about twice as far off as predicting no change. Against internal photoemission, the conduction edges of insulators other than silica lay 0.5 eV too low on silicon, on average, and 0.5 eV too high on germanium. Barriers for holes were 0.7 eV too high on average, and Al₂O₃'s and HfO₂'s on silicon 0.9 to 2.3 eV too high. Nine of the alloy channels weren't compared, SiGe among them. The channel's gap, which the barrier for electrons subtracts, is unchecked, as are the density, the permittivity and the bonds.", "properties": {}}, "caveats": ["The potential feels no long-range field, and it sets where the ions near the interface end up, and so the interface's dipole. Melting eight pairs again in r²SCAN moved their mean barriers by up to 0.7 eV, and the standard errors leave that out.", "A stack has a gap if r²SCAN gives it over 0.3 eV at its one k-point. The others are averaged in, and the mean is unsound if they are the majority.", "By our own rule, a cell is partly crystallised if its cations' strongest Bragg peak is over half a perfect crystal's. Glassy ones have 0.15 to 0.4 of it, and some lie between.", "The hybrid's gaps of these glasses can miss those of real films by about 2 eV either way. Silica's is 9.9 eV against a measured 8.9 (Afanas'ev and Stesmans, 2000)."], "this_stack": {"electron_barrier_ev": 1.636, "hole_barrier_ev": 3.311, "r2scan_gap_at_one_k_point_ev": 1.11}, "mean_of_all_stacks": {"electron_barrier_ev": 1.61, "hole_barrier_ev": 3.33, "percent_with_a_gap": 90.0}, "partly_crystallised": false, "strongest_bragg_peak_of_the_cations": 0.361, "mean_atom_of_the_channel_faces": {"bonds_to_insulator_anions": 2.0, "bonds_to_insulator_cations": 0.0, "bonds_along_the_face": 0.0, "share_with_under_four_bonds": 0.0}, "largest_force_left_ev_angstrom": 0.079, "quench_ps": 13.8, "structure_from_learned_potential": {"lattice_angstrom": [[11.229, 0.0, 0.0], [0.0, 11.229, 0.0], [0.0, 0.0, 31.913]], "sites_fractional": [["Ge", 0.0249, 0.0385, 0.4351], ["Ge", 0.2303, 0.2502, 0.443], ["Ge", 0.0248, 0.5258, 0.4485], ["Ge", 0.2382, 0.7346, 0.4384], ["Ge", 0.5221, 0.0274, 0.4403], ["Ge", 0.7314, 0.24, 0.4376], ["Ge", 0.5122, 0.5185, 0.4423], ["Ge", 0.7174, 0.7373, 0.4408], ["Ge", 0.3721, 0.1332, 0.3984], ["Ge", 0.3711, 0.6187, 0.3947], ["Ge", 0.8741, 0.1339, 0.3925], ["Ge", 0.8747, 0.6276, 0.4015], ["Si", 0.1246, 0.3878, 0.3978], ["Si", 0.1291, 0.8812, 0.397], ["Si", 0.6232, 0.3822, 0.396], ["Si", 0.6216, 0.8808, 0.3952], ["Si", 0.253, 0.0018, 0.3538], ["Si", 0.2486, 0.4973, 0.352], ["Si", 0.7504, 0.9992, 0.3525], ["Si", 0.753, 0.5019, 0.3545], ["Ge", 0.004, 0.2608, 0.3523], ["Ge", 0.0002, 0.7535, 0.3549], ["Ge", 0.5002, 0.2549, 0.3532], ["Ge", 0.4981, 0.7522, 0.3529], ["Ge", 0.1264, 0.1236, 0.3079], ["Ge", 0.3736, 0.3764, 0.3079], ["Ge", 0.1264, 0.6236, 0.3079], ["Ge", 0.3736, 0.8764, 0.3079], ["Ge", 0.6264, 0.1236, 0.3079], ["Ge", 0.8736, 0.3764, 0.3079], ["Ge", 0.6264, 0.6236, 0.3079], ["Ge", 0.8736, 0.8764, 0.3079], ["Ge", 0.0014, 0.9986, 0.2629], ["Ge", 0.2486, 0.2514, 0.2629], ["Ge", 0.0014, 0.4986, 0.2629], ["Ge", 0.2486, 0.7514, 0.2629], ["Ge", 0.5014, 0.9986, 0.2629], ["Ge", 0.7486, 0.2514, 0.2629], ["Ge", 0.5014, 0.4986, 0.2629], ["Ge", 0.7486, 0.7514, 0.2629], ["Ge", 0.3736, 0.1236, 0.2189], ["Ge", 0.3736, 0.6236, 0.2189], ["Ge", 0.8736, 0.1236, 0.2189], ["Ge", 0.8736, 0.6236, 0.2189], ["Si", 0.1264, 0.3764, 0.2189], ["Si", 0.1264, 0.8764, 0.2189], ["Si", 0.6264, 0.3764, 0.2189], ["Si", 0.6264, 0.8764, 0.2189], ["Si", 0.2486, 0.9986, 0.1759], ["Si", 0.2486, 0.4986, 0.1759], ["Si", 0.7486, 0.9986, 0.1759], ["Si", 0.7486, 0.4986, 0.1759], ["Ge", 0.0014, 0.2514, 0.1759], ["Ge", 0.0014, 0.7514, 0.1759], ["Ge", 0.5014, 0.2514, 0.1759], ["Ge", 0.5014, 0.7514, 0.1759], ["Ge", 0.1264, 0.1236, 0.132], ["Ge", 0.3736, 0.3764, 0.132], ["Ge", 0.1264, 0.6236, 0.132], ["Ge", 0.3736, 0.8764, 0.132], ["Ge", 0.6264, 0.1236, 0.132], ["Ge", 0.8736, 0.3764, 0.132], ["Ge", 0.6264, 0.6236, 0.132], ["Ge", 0.8736, 0.8764, 0.132], ["Ge", 0.0048, 0.9921, 0.0874], ["Ge", 0.2524, 0.2517, 0.0857], ["Ge", 0.001, 0.4954, 0.0865], ["Ge", 0.2549, 0.7492, 0.0849], ["Ge", 0.5018, 0.9961, 0.0851], ["Ge", 0.7494, 0.2554, 0.0888], ["Ge", 0.4986, 0.5003, 0.0859], ["Ge", 0.7522, 0.7515, 0.0861], ["Ge", 0.3757, 0.1235, 0.0407], ["Ge", 0.3796, 0.6238, 0.0382], ["Ge", 0.8716, 0.1213, 0.0495], ["Ge", 0.8724, 0.6178, 0.0428], ["Si", 0.1296, 0.3779, 0.042], ["Si", 0.1349, 0.8775, 0.0415], ["Si", 0.632, 0.3817, 0.0447], ["Si", 0.634, 0.877, 0.0413], ["Si", 0.2339, 0.02, 0.9978], ["Si", 0.2331, 0.5146, 0.9979], ["Si", 0.7371, 0.0274, 0.0033], ["Si", 0.7314, 0.5147, 0.9989], ["Ge", 0.0187, 0.2196, 0.0063], ["Ge", 0.0263, 0.7232, 0.003], ["Ge", 0.5321, 0.2361, 0.0015], ["Ge", 0.532, 0.7359, 0.9945], ["O", 0.7047, 0.8855, 0.796], ["O", 0.2042, 0.1492, 0.6345], ["O", 0.6587, 0.1274, 0.8167], ["O", 0.9271, 0.3969, 0.5983], ["O", 0.105, 0.77, 0.6024], ["O", 0.8786, 0.7372, 0.6287], ["Hf", 0.5686, 0.0441, 0.6634], ["Hf", 0.3199, 0.8859, 0.7591], ["Hf", 0.7724, 0.5433, 0.8282], ["O", 0.517, 0.8242, 0.8617], ["O", 0.5542, 0.4596, 0.7407], ["O", 0.4694, 0.5279, 0.5783], ["O", 0.9338, 0.005, 0.4774], ["Hf", 0.8631, 0.3707, 0.5328], ["O", 0.8379, 0.4553, 0.7475], ["O", 0.8635, 0.7676, 0.719], ["O", 0.938, 0.2118, 0.5548], ["Hf", 0.1316, 0.8845, 0.8494], ["O", 0.8015, 0.2013, 0.8976], ["Hf", 0.4788, 0.6307, 0.7226], ["O", 0.2912, 0.4432, 0.9585], ["O", 0.4526, 0.2564, 0.7946], ["Hf", 0.3947, 0.9134, 0.9076], ["O", 0.9298, 0.136, 0.6327], ["O", 0.4067, 0.5453, 0.8915], ["Hf", 0.5148, 0.4323, 0.8022], ["O", 0.0055, 0.1538, 0.7122], ["O", 0.8826, 0.9953, 0.7461], ["O", 0.8007, 0.2792, 0.6997], ["O", 0.5939, 0.5812, 0.8307], ["O", 0.8295, 0.9325, 0.6631], ["O", 0.1746, 0.6048, 0.6577], ["O", 0.0784, 0.7141, 0.8681], ["O", 0.8229, 0.6533, 0.8766], ["O", 0.4888, 0.8103, 0.9491], ["O", 0.4912, 0.0602, 0.8774], ["Hf", 0.6252, 0.9589, 0.8455], ["O", 0.0642, 0.3536, 0.6643], ["Hf", 0.492, 0.6867, 0.6072], ["O", 0.2982, 0.9736, 0.9565], ["O", 0.4386, 0.2957, 0.5675], ["O", 0.6442, 0.4123, 0.643], ["Hf", 0.3331, 0.4316, 0.5329], ["O", 0.7458, 0.8062, 0.4883], ["Hf", 0.3474, 0.1517, 0.844], ["O", 0.8354, 0.6665, 0.7878], ["O", 0.4403, 0.6265, 0.6641], ["O", 0.9879, 0.7789, 0.518], ["O", 0.6308, 0.1317, 0.4567], ["O", 0.3862, 0.5588, 0.8017], ["Hf", 0.9645, 0.3307, 0.7194], ["O", 0.4404, 0.013, 0.7896], ["O", 0.7844, 0.3066, 0.4831], ["O", 0.2972, 0.7848, 0.8828], ["O", 0.2008, 0.2926, 0.574], ["O", 0.4687, 0.9877, 0.4897], ["Ta", 0.3242, 0.1755, 0.5861], ["O", 0.8562, 0.5399, 0.6744], ["O", 0.1283, 0.1373, 0.4591], ["Hf", 0.7071, 0.4513, 0.7002], ["Hf", 0.8631, 0.9041, 0.5181], ["O", 0.7728, 0.4143, 0.8809], ["Hf", 0.1302, 0.1218, 0.7596], ["O", 0.6392, 0.1235, 0.9857], ["O", 0.9769, 0.4608, 0.4956], ["O", 0.6654, 0.0684, 0.7178], ["Hf", 0.885, 0.0429, 0.9132], ["O", 0.3483, 0.8038, 0.6236], ["O", 0.6895, 0.3753, 0.8083], ["Ta", 0.8916, 0.356, 0.919], ["Ta", 0.8567, 0.8543, 0.7755], ["O", 0.6689, 0.6652, 0.6189], ["Hf", 0.2062, 0.453, 0.6854], ["Hf", 0.8409, 0.0922, 0.6926], ["Ta", 0.1052, 0.6929, 0.5476], ["O", 0.222, 0.5644, 0.5441], ["O", 0.1776, 0.4759, 0.8176], ["O", 0.0736, 0.6817, 0.7653], ["Hf", 0.8471, 0.5632, 0.6081], ["O", 0.931, 0.9723, 0.575], ["O", 0.8295, 0.9823, 0.9679], ["Ta", 0.0608, 0.3515, 0.8256], ["O", 0.3495, 0.7965, 0.4711], ["Hf", 0.0425, 0.2637, 0.6086], ["Ta", 0.2116, 0.5976, 0.7786], ["Ta", 0.3987, 0.3903, 0.9144], ["Ta", 0.8047, 0.1214, 0.5824], ["Hf", 0.9291, 0.6071, 0.7364], ["O", 0.7149, 0.2623, 0.567], ["O", 0.6373, 0.6136, 0.981], ["O", 0.5204, 0.3452, 0.8679], ["O", 0.2707, 0.7471, 0.8044], ["O", 0.6569, 0.636, 0.7066], ["O", 0.4657, 0.78, 0.7548], ["O", 0.8024, 0.4316, 0.9651], ["O", 0.7397, 0.49, 0.5603], ["O", 0.3012, 0.5439, 0.7311], ["O", 0.2197, 0.8232, 0.5362], ["O", 0.2671, 0.3213, 0.4901], ["O", 0.1348, 0.6369, 0.467], ["O", 0.4247, 0.1158, 0.6316], ["O", 0.943, 0.4645, 0.8245], ["Hf", 0.6759, 0.2682, 0.8575], ["O", 0.6206, 0.6231, 0.4581], ["O", 0.0301, 0.9724, 0.8906], ["O", 0.7021, 0.1135, 0.6336], ["O", 0.3315, 0.34, 0.6636], ["O", 0.5014, 0.3115, 0.9528], ["O", 0.7336, 0.0174, 0.5462], ["O", 0.1371, 0.6168, 0.9846], ["O", 0.2688, 0.008, 0.8662], ["O", 0.9938, 0.4959, 0.9185], ["O", 0.0153, 0.2947, 0.8779], ["O", 0.9626, 0.7514, 0.952], ["O", 0.0748, 0.4781, 0.733], ["Ta", 0.3705, 0.8842, 0.523], ["O", 0.3054, 0.2773, 0.8873], ["O", 0.5876, 0.8703, 0.6597], ["Hf", 0.5989, 0.3969, 0.5849], ["O", 0.9983, 0.2628, 0.7795], ["O", 0.7586, 0.9622, 0.8831], ["Hf", 0.4174, 0.6792, 0.8496], ["O", 0.4535, 0.478, 0.4912], ["O", 0.1952, 0.2077, 0.8128], ["O", 0.4628, 0.1502, 0.7073], ["O", 0.2116, 0.2633, 0.7258], ["O", 0.1731, 0.9651, 0.7907], ["O", 0.3223, 0.0449, 0.5522], ["Hf", 0.9734, 0.8876, 0.6266], ["Hf", 0.7353, 0.7673, 0.6683], ["O", 0.1099, 0.9008, 0.6655], ["O", 0.4755, 0.7976, 0.5549], ["O", 0.1263, 0.1126, 0.9889], ["Hf", 0.5478, 0.128, 0.7645], ["O", 0.2607, 0.0422, 0.7221], ["O", 0.9696, 0.8725, 0.8163], ["Ta", 0.3038, 0.1816, 0.6839], ["Ta", 0.216, 0.7707, 0.6546], ["Ta", 0.9667, 0.6559, 0.9037], ["O", 0.9779, 0.6008, 0.5705], ["O", 0.2673, 0.7851, 0.7119], ["O", 0.9482, 0.2291, 0.9557]]}, "structure_after_r2scan": {"lattice_angstrom": [[11.229, 0.0, 0.0], [0.0, 11.229, 0.0], [0.0, 0.0, 31.913]], "sites_fractional": [["Ge", 0.0209, 0.0338, 0.4334], ["Ge", 0.2273, 0.2444, 0.4407], ["Ge", 0.0214, 0.5196, 0.4461], ["Ge", 0.2322, 0.7294, 0.4374], ["Ge", 0.5193, 0.0202, 0.439], ["Ge", 0.726, 0.235, 0.4361], ["Ge", 0.5083, 0.515, 0.4406], ["Ge", 0.7144, 0.7322, 0.4386], ["Ge", 0.3707, 0.1282, 0.3981], ["Ge", 0.3674, 0.6165, 0.3941], ["Ge", 0.8712, 0.1312, 0.392], ["Ge", 0.872, 0.6237, 0.4009], ["Si", 0.1236, 0.3838, 0.3969], ["Si", 0.1258, 0.8776, 0.3967], ["Si", 0.62, 0.3787, 0.3957], ["Si", 0.6204, 0.877, 0.3946], ["Si", 0.2507, 0.9992, 0.3532], ["Si", 0.2467, 0.495, 0.3509], ["Si", 0.7484, 0.9972, 0.3517], ["Si", 0.7505, 0.499, 0.3538], ["Ge", 0.0018, 0.258, 0.3515], ["Ge", 0.9981, 0.7505, 0.3541], ["Ge", 0.498, 0.2518, 0.3525], ["Ge", 0.4963, 0.7501, 0.3521], ["Ge", 0.1264, 0.1236, 0.3079], ["Ge", 0.3736, 0.3764, 0.3079], ["Ge", 0.1264, 0.6236, 0.3079], ["Ge", 0.3736, 0.8764, 0.3079], ["Ge", 0.6264, 0.1236, 0.3079], ["Ge", 0.8736, 0.3764, 0.3079], ["Ge", 0.6264, 0.6236, 0.3079], ["Ge", 0.8736, 0.8764, 0.3079], ["Ge", 0.0014, 0.9986, 0.2629], ["Ge", 0.2486, 0.2514, 0.2629], ["Ge", 0.0014, 0.4986, 0.2629], ["Ge", 0.2486, 0.7514, 0.2629], ["Ge", 0.5014, 0.9986, 0.2629], ["Ge", 0.7486, 0.2514, 0.2629], ["Ge", 0.5014, 0.4986, 0.2629], ["Ge", 0.7486, 0.7514, 0.2629], ["Ge", 0.3736, 0.1236, 0.2189], ["Ge", 0.3736, 0.6236, 0.2189], ["Ge", 0.8736, 0.1236, 0.2189], ["Ge", 0.8736, 0.6236, 0.2189], ["Si", 0.1264, 0.3764, 0.2189], ["Si", 0.1264, 0.8764, 0.2189], ["Si", 0.6264, 0.3764, 0.2189], ["Si", 0.6264, 0.8764, 0.2189], ["Si", 0.2486, 0.9986, 0.1759], ["Si", 0.2486, 0.4986, 0.1759], ["Si", 0.7486, 0.9986, 0.1759], ["Si", 0.7486, 0.4986, 0.1759], ["Ge", 0.0014, 0.2514, 0.1759], ["Ge", 0.0014, 0.7514, 0.1759], ["Ge", 0.5014, 0.2514, 0.1759], ["Ge", 0.5014, 0.7514, 0.1759], ["Ge", 0.1264, 0.1236, 0.132], ["Ge", 0.3736, 0.3764, 0.132], ["Ge", 0.1264, 0.6236, 0.132], ["Ge", 0.3736, 0.8764, 0.132], ["Ge", 0.6264, 0.1236, 0.132], ["Ge", 0.8736, 0.3764, 0.132], ["Ge", 0.6264, 0.6236, 0.132], ["Ge", 0.8736, 0.8764, 0.132], ["Ge", 0.0055, 0.9911, 0.0876], ["Ge", 0.2536, 0.2495, 0.0854], ["Ge", 0.0028, 0.4931, 0.0862], ["Ge", 0.2563, 0.7467, 0.0848], ["Ge", 0.5027, 0.9944, 0.0854], ["Ge", 0.7512, 0.2537, 0.0889], ["Ge", 0.4996, 0.4986, 0.0859], ["Ge", 0.7539, 0.7492, 0.0862], ["Ge", 0.376, 0.1194, 0.04], ["Ge", 0.3795, 0.6197, 0.0371], ["Ge", 0.8729, 0.1197, 0.0485], ["Ge", 0.8733, 0.6143, 0.0417], ["Si", 0.1309, 0.375, 0.0405], ["Si", 0.1345, 0.8746, 0.0412], ["Si", 0.6322, 0.3785, 0.0444], ["Si", 0.6335, 0.8734, 0.0413], ["Si", 0.2335, 0.0151, 0.9973], ["Si", 0.2331, 0.5123, 0.9958], ["Si", 0.7355, 0.0247, 0.0038], ["Si", 0.7312, 0.51, 0.9982], ["Ge", 0.0211, 0.2154, 0.0048], ["Ge", 0.0272, 0.7209, 0.0026], ["Ge", 0.5317, 0.2333, 0.0017], ["Ge", 0.5334, 0.7313, 0.9947], ["O", 0.6953, 0.8751, 0.7957], ["O", 0.1953, 0.1347, 0.6321], ["O", 0.6501, 0.118, 0.8156], ["O", 0.922, 0.3901, 0.5964], ["O", 0.0979, 0.7582, 0.6009], ["O", 0.8705, 0.7284, 0.6266], ["Hf", 0.5591, 0.0318, 0.6625], ["Hf", 0.307, 0.8791, 0.7558], ["Hf", 0.7703, 0.538, 0.8287], ["O", 0.516, 0.8148, 0.8608], ["O", 0.5499, 0.4483, 0.7401], ["O", 0.463, 0.5215, 0.5776], ["O", 0.9303, 0.0019, 0.4764], ["Hf", 0.8578, 0.3649, 0.5307], ["O", 0.8297, 0.4448, 0.7449], ["O", 0.8571, 0.7576, 0.7179], ["O", 0.9298, 0.2036, 0.5531], ["Hf", 0.1214, 0.8781, 0.8475], ["O", 0.8041, 0.1973, 0.8954], ["Hf", 0.4717, 0.6246, 0.7233], ["O", 0.2905, 0.4441, 0.9552], ["O", 0.45, 0.2527, 0.7946], ["Hf", 0.3908, 0.9013, 0.9075], ["O", 0.9201, 0.1283, 0.6313], ["O", 0.3973, 0.5257, 0.882], ["Hf", 0.5117, 0.4281, 0.8019], ["O", 0.9936, 0.1423, 0.7121], ["O", 0.8661, 0.985, 0.7449], ["O", 0.7907, 0.2698, 0.6974], ["O", 0.5933, 0.5746, 0.8305], ["O", 0.824, 0.9222, 0.6619], ["O", 0.1671, 0.5882, 0.654], ["O", 0.0755, 0.7088, 0.8673], ["O", 0.8229, 0.6474, 0.8765], ["O", 0.4892, 0.8029, 0.9484], ["O", 0.4842, 0.0473, 0.8765], ["Hf", 0.6235, 0.9516, 0.8463], ["O", 0.0539, 0.3393, 0.6625], ["Hf", 0.4857, 0.6783, 0.6077], ["O", 0.2948, 0.9656, 0.9556], ["O", 0.4317, 0.2872, 0.566], ["O", 0.6366, 0.4033, 0.6412], ["Hf", 0.3291, 0.4243, 0.5308], ["O", 0.7458, 0.8005, 0.4861], ["Hf", 0.3418, 0.1349, 0.842], ["O", 0.8273, 0.6582, 0.7866], ["O", 0.4344, 0.6166, 0.6644], ["O", 0.9872, 0.7753, 0.5153], ["O", 0.6271, 0.1253, 0.4551], ["O", 0.3978, 0.5717, 0.792], ["Hf", 0.9547, 0.3202, 0.7176], ["O", 0.4224, 0.0132, 0.7886], ["O", 0.7752, 0.3008, 0.4826], ["O", 0.2986, 0.7695, 0.8829], ["O", 0.192, 0.2795, 0.5722], ["O", 0.4661, 0.9756, 0.4882], ["Ta", 0.3174, 0.1666, 0.5842], ["O", 0.8443, 0.5357, 0.6728], ["O", 0.1252, 0.1321, 0.4569], ["Hf", 0.6976, 0.4431, 0.6987], ["Hf", 0.8601, 0.8988, 0.5162], ["O", 0.7766, 0.4076, 0.8785], ["Hf", 0.1226, 0.1162, 0.7582], ["O", 0.6395, 0.1217, 0.9853], ["O", 0.9709, 0.4523, 0.4928], ["O", 0.6547, 0.0607, 0.7163], ["Hf", 0.8837, 0.0408, 0.9139], ["O", 0.3392, 0.7947, 0.6251], ["O", 0.6861, 0.3709, 0.8066], ["Ta", 0.8923, 0.3513, 0.9181], ["Ta", 0.8465, 0.8441, 0.7745], ["O", 0.6619, 0.6537, 0.6181], ["Hf", 0.1975, 0.4383, 0.6832], ["Hf", 0.8296, 0.0822, 0.6912], ["Ta", 0.0984, 0.6836, 0.5452], ["O", 0.2129, 0.5526, 0.5426], ["O", 0.184, 0.4731, 0.8128], ["O", 0.0653, 0.6716, 0.7643], ["Hf", 0.8393, 0.5545, 0.6062], ["O", 0.9229, 0.9643, 0.5744], ["O", 0.8258, 0.9788, 0.9676], ["Ta", 0.0634, 0.3506, 0.8227], ["O", 0.3438, 0.7868, 0.4708], ["Hf", 0.0336, 0.2531, 0.6065], ["Ta", 0.2099, 0.5974, 0.774], ["Ta", 0.3962, 0.3791, 0.912], ["Ta", 0.7959, 0.1133, 0.5809], ["Hf", 0.9212, 0.596, 0.7356], ["O", 0.7068, 0.2542, 0.5666], ["O", 0.6386, 0.6097, 0.9798], ["O", 0.5259, 0.336, 0.8684], ["O", 0.2661, 0.7448, 0.803], ["O", 0.648, 0.6285, 0.7064], ["O", 0.4589, 0.7887, 0.7469], ["O", 0.8, 0.4268, 0.9632], ["O", 0.7322, 0.4821, 0.5585], ["O", 0.2928, 0.5277, 0.7277], ["O", 0.2181, 0.8105, 0.5364], ["O", 0.2645, 0.3147, 0.4882], ["O", 0.1288, 0.6314, 0.4661], ["O", 0.4156, 0.1044, 0.6305], ["O", 0.9447, 0.4624, 0.8197], ["Hf", 0.6779, 0.2611, 0.8552], ["O", 0.6153, 0.6207, 0.4562], ["O", 0.024, 0.9676, 0.8887], ["O", 0.6916, 0.0981, 0.6318], ["O", 0.3205, 0.3259, 0.6591], ["O", 0.4961, 0.3045, 0.9524], ["O", 0.7284, 0.0115, 0.5434], ["O", 0.1371, 0.6152, 0.9824], ["O", 0.262, 0.9938, 0.8647], ["O", 0.9934, 0.4917, 0.9182], ["O", 0.0162, 0.2975, 0.875], ["O", 0.9611, 0.75, 0.9516], ["O", 0.0642, 0.468, 0.7294], ["Ta", 0.3672, 0.875, 0.5226], ["O", 0.3064, 0.2637, 0.8858], ["O", 0.5822, 0.859, 0.657], ["Hf", 0.592, 0.3899, 0.5832], ["O", 0.9964, 0.258, 0.7782], ["O", 0.7573, 0.9604, 0.883], ["Hf", 0.4144, 0.674, 0.847], ["O", 0.4497, 0.4734, 0.4899], ["O", 0.193, 0.2009, 0.8108], ["O", 0.452, 0.14, 0.7062], ["O", 0.2044, 0.253, 0.723], ["O", 0.1615, 0.9598, 0.789], ["O", 0.3173, 0.0357, 0.5505], ["Hf", 0.9667, 0.8764, 0.6251], ["Hf", 0.7296, 0.7564, 0.6672], ["O", 0.1007, 0.8843, 0.6654], ["O", 0.4706, 0.7897, 0.5557], ["O", 0.1289, 0.1103, 0.9865], ["Hf", 0.5372, 0.1221, 0.7636], ["O", 0.2494, 0.0298, 0.7192], ["O", 0.9605, 0.865, 0.8148], ["Ta", 0.2954, 0.1686, 0.681], ["Ta", 0.2057, 0.7545, 0.654], ["Ta", 0.9661, 0.652, 0.9041], ["O", 0.966, 0.595, 0.5669], ["O", 0.2476, 0.7608, 0.7137], ["O", 0.9485, 0.2209, 0.9535]]}, "definitions": "The barrier for holes is the channel's valence edge less the insulator's, and that for electrons is the insulator's conduction edge less the channel's. By our own rule, the glass's valence edge passes over one filled level for every 20 anions, which in oxides usually puts it 0.2 to 0.7 eV under the highest, and with nitrogen can put it further. Its conduction edge passes over up to as many empty levels that are spread over fewer than ten atoms.", "run_times": ["r²SCAN and HSE06 on the channel's crystal in our DFT code (8 atoms): 227 s on 16 vCPUs (AMD EPYC).", "melt, quench and vibrations of the glass with PET-MAD, 6 runs (104 atoms): 1,465 to 3,469 s each on 4 vCPUs (AMD EPYC, Intel Xeon).", "r²SCAN relaxation of the glass in our DFT code, 6 runs (104 atoms): 164 to 480 s each on 16 vCPUs (AMD EPYC).", "levels of the glass in our DFT code, once with HSE06 and twice with dielectric-dependent PBE0, 6 runs (104 atoms): 425 to 805 s each on 16 vCPUs (AMD EPYC, Intel Xeon).", "melt and quench of the insulator on the channel with PET-MAD, 10 runs (230 atoms): 568 to 1,726 s each on 16 vCPUs (AMD EPYC, Intel Xeon).", "r²SCAN relaxation of the stack in our DFT code, 10 runs (230 atoms): 247 to 760 s each on 16 vCPUs (Intel Xeon)."]}